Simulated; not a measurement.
{"formula": "In2O3", "space_group": "Ia-3", "property": "point defect", "of": {"defect": "interstitial As"}, "method": {"name": "DD-RSH-CAM supercell at one k-point, with the atoms relaxed from where r²SCAN left them after a search in PBEsol, and corrected for its size, with r²SCAN's changes of energy in a larger supercell of 160 atoms", "program": "VASP 6.6.1, with our DFT code for the band gap and the permittivities, and pydefect 0.10.1 for the correction", "known_error": "This sort of defect wasn't checked systematically, but donors' levels deeper than 0.1 eV were 0.4 eV from measured ones on average, and anion vacancies' 0.2 eV; those tests had no larger supercell and no relaxation in the hybrid. This method failed a later check on impurities of many sorts, though it would have passed without the cases in Ge. It missed 6 of 24 measured levels, and we allowed at most a fifth. With each missed one put at a band edge, it was off by 19% of the gap on average, and a guess of mid-gap by 28%. That leaves out 82 more, which it hadn't settled or hadn't been run for. Of the 17 in hosts other than Ge it missed 3, and was off by 14%, against that guess's 25%."}, "notes": ["Only its likeliest places were calculated, so a lower one may have been missed. Only the nearest neighbours are listed, so longer bonds may be left out.", "The remaining notes are on the crystal's structure and ground state.", "The gap of an oxide of Zn, Cd, In or tetravalent Sn in r²SCAN is often half the real one."], "caution": "Some of these results are doubtful; see the notes after them.", "structure": {"cell": {"a": 10.158}, "sites": [["In", "8a", 0, 0, 0], ["In", "24d", 0.2839, 0, 0.25], ["O", "48e", 0.0954, 0.1402, 0.6321]], "relaxed_in": "r²SCAN", "starting_structure": "a measured one from the Crystallography Open Database"}, "values": {"host_band_gap_eV": 3.7, "stable_charges": [5, 3, 2, 1, 0], "transition_levels": [{"charges": "+5/+3", "above_valence_band_eV": 1.82, "below_conduction_band_eV": 1.88}, {"charges": "+3/+2", "above_valence_band_eV": 3.47, "below_conduction_band_eV": 0.23, "kind": "shallow donor"}, {"charges": "+2/+1", "above_valence_band_eV": 3.6, "below_conduction_band_eV": 0.1, "kind": "shallow donor"}, {"charges": "+1/0", "above_valence_band_eV": 3.67, "below_conduction_band_eV": 0.03, "kind": "shallow donor"}]}, "ground_state": {"method": "r²SCAN", "program": "our DFT code", "energy_above_hull_meV_per_atom": 0, "magnetic_order": "none"}, "notes_on_the_results": {"notes": ["Charges from +5 to −3 were calculated, in a supercell of 80 atoms whose images lie 10.2 Å apart. There, at one mean-value k-point, away from Γ, VASP relaxed 33 defect structures with PBEsol, and then, with r²SCAN, the best at each charge that the defect held. A relaxation stops, often at its first step in the second functional, once it is predicted to gain under 4 meV more in the first or 8 meV in the second, and that gain is counted. One that runs out of steps may have up to 50 meV left. The size correction (after Kumagai and Oba) uses a static permittivity of 10.5.", "VASP then relaxed the perfect cell and six of the defect's structures in DD-RSH-CAM, on the same lattice. The perfect cell's atoms moved by up to 0.02 Å, which gained 0.05 eV, and the defect's structures were given the same moves beforehand. The valence-band top is the perfect cell's highest level, moved by r²SCAN's step from its k-point to the true top. The gap of 3.70 eV is DD-RSH-CAM's by our DFT code on r²SCAN's structure, plus the 0.01 eV by which relaxing widened it at the cell's k-point. DD-RSH-CAM's share of exact exchange falls from 100% at short range to 23% at long range, which is the inverse of the crystal's electronic permittivity, and is half way between at 0.3 Å.", "With r²SCAN, VASP also relaxed the states that are stable or nearly so in a larger supercell, of 160 atoms whose images lie 14.4 Å apart, and corrected them likewise. That changed their energies by +0.37 eV at +5, −0.27 eV at +4 and +0.01 eV at +3. DD-RSH-CAM wasn't run in that cell, and its energies at those charges are given the same changes. A still larger cell might move a level by up to as much again, either way.", "As the Fermi level rises through the gap, the defect's charge goes from +5 to +3, then +2, then +1, then 0. (+5/+3) lies 1.82 eV above the valence-band top and 1.88 eV below the conduction-band bottom. It takes more than one electron at once (negative U), and there the charge +4 lies 0.65 eV higher. (+3/+2) is shallow: no deeper state of its electron was found, and a hydrogen-like model with a calculated band mass of 0.21 free-electron masses binds it by roughly 0.23 eV. (+2/+1) is shallow: no deeper state of its electron was found, and a hydrogen-like model with a calculated band mass of 0.21 free-electron masses binds it by roughly 0.1 eV. (+1/0) is shallow: no deeper state of its electron was found, and a hydrogen-like model with a calculated band mass of 0.21 free-electron masses binds it by roughly 0.026 eV. No negative state was found to be stable in the gap.", "Counting from the valence-band top, the study from r²SCAN's energies, in HSE06's gap of 2.6 eV, has (+5/+3) at 0.55 eV; (+3/+2) shallow, about 0.23 eV from the conduction-band bottom by a hydrogen-like model; (+2/+1) shallow, about 0.1 eV from the conduction-band bottom by a hydrogen-like model; (+1/0) shallow, about 0.026 eV from the conduction-band bottom by a hydrogen-like model. That puts (+5/+3) 2.04 eV below HSE06's conduction-band bottom.", "At a charge of +3, it has 3 O at 1.76 Å, and one In atom has moved 0.9 Å away from it. At a charge of +5, it has 6 O at 1.81 Å.", "At a charge of +1 it can rearrange, but the best such structure that was found misses being stable by 0.18 eV where it comes nearest: it has 2 O at 1.79 Å, and one In atom has moved 1.2 Å away from it.", "The defect's own relaxation in DD-RSH-CAM gained 0.17 eV at +5, 0.21 eV at +4, 0.14 eV at +3, 0.11 eV at +2 and 0.12 eV at +1.", "At a charge of +5 the correction for the cell's size is 4.8 eV. It takes the charge as a point, and hasn't been tested here at so high a charge, so what rests on that state is less sure than usual.", "These further numbers aren't settled. Another state at a charge of +2 isn't counted, since some of the charge is in a band. If it is counted, then by DD-RSH-CAM's own states, at +5, +4, +3, +2 and +1, (+3/+2) lies 0.11 eV below the conduction-band bottom, and (+2/+1) lies 0.05 eV below the conduction-band bottom. The energy of so spread an electron depends on the cell. At its one k-point, the perfect crystal's lowest empty level lies 0.98 eV above the conduction-band bottom, and the electron gains up to 0.41 eV by exchange with itself.", "A shallow level's depth isn't the hybrid's own, since the model takes its mass and permittivity from the study in r²SCAN. In our tests on nine oxides of Zn, Cd or main-group metals, DD-RSH-CAM's gap was always wider than the measured one, by 0.7 eV on average. So this gap may be too wide, and levels may lie nearer one edge or both than is given.", "The functionals r²SCAN, HSE06 and DD-RSH-CAM agree that this defect can turn positive (a donor level), and that it is stable at a charge of +5, +3, +2, +1 and 0. A level counts here however deep it is, and needn't dope the crystal. Of the levels that can be compared, (+5/+3) differs most: r²SCAN, HSE06 and DD-RSH-CAM put it 21%, 31% and 49% of the way up their gaps, and differ by 28% of the gap. These results aren't independent: each hybrid starts from r²SCAN's structures and spins and tries no other charge, and r²SCAN takes HSE06's band edges.", "Across a series of dopants between the atoms in this crystal, r²SCAN and HSE06 agree on the trend of the levels that both give as values. Among 5 dopants, 11 pairs of those levels have the same charges and lie at least 5% of the gap apart in some functional, and both put 11 of these pairs in the same order. That leaves out any level that one of them doesn't settle, on which they may agree less. On whether a dopant can turn positive, negative, both or neither anywhere in the gap, they agree for 7 of the 7 whose stable charges both give. DD-RSH-CAM has too few of those levels to be compared."]}, "run_times": {"this_property": ["Our DFT code, r²SCAN DFPT permittivity and Born charges with their ground state (40 atoms, 3×3×3 k-mesh, further k-points of its own for the field's response): 66 s on 16 vCPUs (AMD EPYC).", "Our DFT code, RPA@r²SCAN dielectric matrix at one q-point with its ground state (40 atoms, 1 k-point, 2,186 empty bands, 100 eV screening cutoff): 75 s on 16 vCPUs (AMD EPYC).", "Our DFT code, DD-RSH-CAM single point (40 atoms, 3×3×3 k-mesh): 2.2 min on 16 vCPUs (AMD EPYC).", "Our DFT code, DD-RSH-CAM's screened stand-in single point with band energies (40 atoms, 3×3×3 k-mesh, bands at 4 k-points): 3.5 min on 32 vCPUs (AMD EPYC).", "Our DFT code, r²SCAN single point (40 atoms, 3×3×3 k-mesh): 7 s on 4 vCPUs (AMD EPYC).", "Our DFT code, HSE06 single point with band energies (40 atoms, 3×3×3 k-mesh, bands at 4 k-points): 1.7 min on 32 vCPUs (AMD EPYC).", "Our DFT code, r²SCAN single point with band energies (40 atoms, 32 k-points, bands at 4 k-points): 18 s on 4 vCPUs (AMD EPYC).", "Our DFT code, r²SCAN DFPT Γ-point phonons, permittivity and Born charges with their ground state (40 atoms, 3×3×3 k-mesh, further k-points of its own for the field's response): 2.6 min on 16 vCPUs (AMD EPYC).", "pydefect, finite-size charge corrections, 48 runs: 1 to 3 s each on 4 vCPUs, summing to 1.8 min.", "Its runs, timed or not, include those on the perfect crystal, and the semilocal search for the defect's structures."]}}